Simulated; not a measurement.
{"material": "amorphous SiO₂/largely crystalline HfO₂ with an oxide layer of 75% Gd and 25% Ca", "family": "dipole layers between amorphous silica and largely crystalline hafnia", "design": {"dopant": "Gd", "codopant": "Ca", "share": 25}, "added_cations_1e14_per_cm2": {"Ca": 1.81, "Gd": 5.44}, "method": "Learned potentials made this structure. NEP89 quenched the two films, and PET-MAD relaxed them, and then, with every mass set to 25 u, melted the middle of the stack at 5000 K, held it at 3200 K for 4.5 ps, cooled it to 1400 K in 9 ps and then to 100 K, and relaxed it. r²SCAN in VASP at 420 eV (PAW, Γ point, dipole correction) then relaxed it for up to 12 steps, towards 0.12 eV/Å. Atoms tagged 0 stayed where the potentials put them, and those tagged 2 moved as one body. A threshold shift is the vacuum step of a blank, which is the same stack with a layer of HfO₂, less this stack's. The learned potential is poor for open 4f shells, so it melted Y in place of Gd, and only the DFT relaxation tells the two apart. There Gd is trivalent, with its 4f electrons held in the core, so their levels are left out of the gap. Our DFT code has no PAW file of Eu, Gd or Yb with 4f in the core, so VASP calculated these cells. The undoped ones are our DFT code's.", "check_against_measurements": "This method missed its check: for six elements, differences between mean shifts were 0.32 V off, where 0.25 was allowed and predicting no change gives 0.44. That supports a large change's direction, and not its size. The other quantities are unchecked. No measured shift was compared for Ca. Measured with Gd alone, in other stacks: about −0.35 V from a cap of unknown dose, though +0.11 V without the gate's silicon overlayer (Caraveo-Frescas et al., Applied Physics Letters, 2012).", "limits": "There is no silicon channel, gate metal or fixed charge, and the layer was put at the interface by hand. The potentials have no explicit long-range electrostatics. PET-MAD's energies favour large dipoles more than r²SCAN's do, so it probably exaggerates differences between layers. The slab's free faces can set its gap. The melt's height is fixed by an assumed volume for each oxide, which the added thickness mostly repeats.", "note": "This is one small glass. Its step scatters from glass to glass by 0.6 to 1.2 V, depending on the layer, so only the mean of many is a prediction. A state's shares are of its weight inside VASP's PAW spheres, and another division would give other shares.", "zero_of_the_shifts": "The blank only adds HfO₂ to HfO₂, which should shift nothing, yet its vacuum step lies 0.26 ± 0.05 V from that of the stack with no layer, for an unknown cause. So the zero of these shifts is unsure by about that much, and those from the blank were mostly more negative than the measured ones.", "threshold_shift_of_all_cells_V": {"mean": -0.67, "standard_error": 0.079, "cells": 127, "mean_from_the_stack_with_no_layer": -0.409}, "r2SCAN": {"vacuum_step_hafnia_less_silica_eV": -0.979, "slab_gap_eV": 4.262, "highest_filled_state_shares": {"O": 0.91, "Si": 0.0, "Hf": 0.04, "Gd": 0.05, "Ca": 0.0}, "lowest_empty_state_shares": {"O": 0.12, "Si": 0.0, "Hf": 0.86, "Gd": 0.01, "Ca": 0.0}, "threshold_shift_V": -0.614, "largest_force_left_eV_per_angstrom": 0.209, "dopants": {"Ca": {"effective_coordination_number": 4.53, "oxygen_bond_angstrom": 2.337, "share_of_its_oxygens_on_Si": 0.12, "share_of_its_oxygens_on_Hf": 0.62}, "Gd": {"effective_coordination_number": 5.16, "oxygen_bond_angstrom": 2.289, "share_of_its_oxygens_on_Si": 0.41, "share_of_its_oxygens_on_Hf": 0.59}}, "Si_O_Si_bridges": 42, "oxygens_on_one_Si": 12, "O_O_bonds": 0}, "structure_from_the_learned_potentials": {"cell_angstrom": [10.5, 10.5, 29.0], "elements": "O O O Si O Si O Si O O O Si Si O Si O Si O O Si O O O Si Si O O O Si Si O Si O Si O Si O Si O Si O O Si O Si O O O O Si O O O O O O O O O O Si O Si O Si O O O O O Si O O O O O Hf O Hf Hf Hf Hf O O O O Hf O O Hf O O Hf O O Hf O O Hf O O O Hf O O O O Hf O Hf Hf O O O Hf O Hf O Hf O Hf O O Hf O O O O O O O O O O Hf Hf O Hf O Hf O O Hf O Gd Gd O O Gd Gd O O O O Ca O Ca Gd O O O Gd O", "tags": "0001011001011100000101101101110001101010100110110100101011000011010100011111211122112121222222122211211121212212221112121112222121121121221221121111111111111111111", "positions_angstrom": [[5.747, 2.725, 7.565], [1.735, 3.892, 5.596], [0.318, 4.396, 7.743], [6.422, 2.922, 9.009], [6.294, 5.914, 7.425], [5.216, 4.064, 11.559], [2.137, 10.373, 13.06], [0.259, 4.372, 6.116], [9.318, 0.576, 5.335], [5.443, 0.371, 19.599], [5.131, 6.697, 5.329], [10.162, 6.971, 11.147], [0.816, 4.984, 9.198], [8.633, 1.848, 11.837], [8.843, 1.992, 5.995], [10.344, 5.91, 5.712], [7.461, 5.685, 8.527], [9.013, 8.357, 5.975], [1.593, 8.544, 7.699], [6.053, 9.331, 11.319], [6.5, 4.325, 5.374], [5.501, 9.012, 9.818], [1.626, 3.887, 10.101], [5.953, 2.95, 5.976], [1.571, 7.837, 9.136], [7.088, 6.577, 9.784], [3.918, 0.04, 8.562], [10.218, 5.56, 10.276], [0.708, 4.074, 14.221], [4.179, 8.952, 8.928], [9.634, 3.344, 5.505], [9.035, 6.769, 6.177], [1.346, 0.962, 8.367], [2.299, 3.834, 11.601], [3.704, 4.671, 11.653], [6.416, 5.857, 5.796], [0.206, 8.057, 9.99], [2.049, 9.017, 6.216], [7.163, 1.591, 9.545], [10.226, 0.905, 8.398], [7.986, 4.432, 13.878], [4.352, 7.884, 7.668], [3.193, 3.701, 6.324], [1.79, 6.249, 8.902], [7.094, 6.599, 11.395], [0.735, 9.336, 5.359], [2.915, 8.428, 9.878], [6.248, 7.844, 11.979], [9.304, 1.963, 7.564], [8.193, 0.936, 10.608], [8.743, 6.346, 7.749], [9.842, 10.011, 7.671], [0.281, 7.681, 17.853], [4.4, 3.028, 5.411], [0.534, 7.431, 12.422], [3.531, 5.275, 6.806], [5.318, 3.439, 10.058], [6.329, 5.225, 11.813], [7.236, 1.981, 5.66], [2.794, 10.474, 6.324], [9.833, 9.723, 6.071], [7.792, 6.409, 5.221], [5.596, 1.101, 16.202], [4.084, 1.641, 15.66], [3.943, 6.858, 6.432], [9.729, 0.776, 9.947], [7.516, 4.09, 8.844], [2.472, 2.281, 12.002], [2.828, 7.73, 5.618], [3.059, 2.506, 7.447], [2.815, 0.906, 7.676], [7.524, 10.043, 11.103], [9.571, 9.655, 16.316], [9.752, 0.036, 13.81], [5.358, 5.616, 19.059], [6.457, 4.997, 16.321], [0.463, 5.559, 23.348], [10.405, 5.397, 14.659], [8.204, 5.539, 15.413], [0.675, 1.496, 19.599], [2.214, 8.223, 22.244], [7.462, 5.559, 23.348], [7.776, 10.43, 18.72], [0.786, 2.85, 18.052], [7.463, 6.812, 21.765], [9.676, 5.256, 19.591], [9.212, 8.222, 22.246], [8.24, 7.362, 14.868], [7.46, 4.088, 21.961], [5.709, 2.972, 22.25], [0.461, 9.338, 21.961], [9.211, 4.411, 23.776], [7.464, 0.307, 23.354], [7.46, 1.561, 21.773], [6.496, 1.226, 14.881], [0.462, 0.306, 23.355], [5.717, 9.66, 23.776], [2.212, 4.409, 23.778], [9.956, 0.985, 15.612], [2.183, 5.936, 18.599], [7.465, 9.34, 21.957], [1.534, 7.85, 15.231], [9.192, 9.037, 18.221], [5.636, 2.894, 20.12], [5.707, 1.604, 23.727], [10.499, 2.596, 14.048], [2.21, 6.852, 23.716], [0.543, 6.743, 19.645], [5.712, 6.854, 23.718], [3.961, 5.559, 23.346], [2.442, 2.371, 16.797], [3.959, 4.086, 21.958], [9.21, 9.658, 23.779], [9.214, 1.602, 23.727], [3.973, 1.805, 19.616], [9.299, 7.954, 20.068], [5.71, 4.086, 17.844], [2.209, 1.599, 23.729], [5.886, 9.207, 18.462], [5.709, 4.414, 23.772], [9.44, 3.737, 18.131], [5.045, 10.143, 12.249], [9.529, 5.32, 16.974], [2.21, 2.969, 22.253], [0.462, 6.811, 21.763], [3.962, 6.812, 21.763], [2.214, 9.657, 23.774], [7.449, 7.9, 18.048], [9.214, 6.852, 23.72], [1.834, 3.91, 15.466], [2.162, 7.984, 20.195], [0.462, 1.559, 21.771], [8.993, 2.398, 16.617], [2.239, 2.631, 20.262], [9.21, 2.971, 22.252], [3.829, 6.938, 19.503], [3.959, 1.56, 21.771], [5.715, 8.223, 22.244], [7.505, 3.818, 18.759], [3.964, 0.306, 23.354], [3.967, 9.339, 21.96], [9.266, 2.292, 19.862], [7.206, 1.684, 19.471], [0.462, 4.086, 21.961], [1.149, 6.104, 16.471], [3.94, 1.141, 13.303], [8.646, 6.933, 11.759], [6.141, 2.004, 17.486], [7.524, 6.334, 19.606], [7.446, 2.532, 13.514], [0.204, 10.273, 18.851], [2.643, 0.893, 18.374], [4.037, 8.3, 18.11], [5.456, 10.092, 16.705], [1.985, 9.403, 17.363], [5.413, 2.858, 12.617], [2.513, 8.233, 13.08], [9.97, 8.36, 14.355], [1.362, 0.863, 16.006], [5.679, 7.986, 20.147], [1.36, 4.468, 12.761], [0.479, 1.1, 12.382], [3.831, 3.24, 18.014]]}, "structure_after_r2SCAN": {"cell_angstrom": [10.5, 10.5, 29.0], "elements": "O O O Si O Si O Si O O O Si Si O Si O Si O O Si O O O Si Si O O O Si Si O Si O Si O Si O Si O Si O O Si O Si O O O O Si O O O O O O O O O O Si O Si O Si O O O O O Si O O O O O Hf O Hf Hf Hf Hf O O O O Hf O O Hf O O Hf O O Hf O O Hf O O O Hf O O O O Hf O Hf Hf O O O Hf O Hf O Hf O Hf O O Hf O O O O O O O O O O Hf Hf O Hf O Hf O O Hf O Gd Gd O O Gd Gd O O O O Ca O Ca Gd O O O Gd O", "tags": "0001011001011100000101101101110001101010100110110100101011000011010100011111211122112121222222122211211121212212221112121112222121121121221221121111111111111111111", "positions_angstrom": [[5.747, 2.725, 7.565], [1.735, 3.892, 5.596], [0.318, 4.396, 7.743], [6.429, 2.911, 9.016], [6.294, 5.914, 7.425], [5.228, 3.974, 11.63], [2.122, 10.173, 13.06], [0.259, 4.372, 6.116], [9.318, 0.576, 5.335], [5.008, -0.096, 19.409], [5.131, 6.697, 5.329], [10.168, 6.891, 11.112], [0.833, 4.957, 9.19], [8.484, 1.74, 11.861], [8.843, 1.992, 5.995], [10.344, 5.91, 5.712], [7.461, 5.685, 8.527], [9.013, 8.357, 5.975], [1.593, 8.544, 7.699], [6.125, 9.287, 11.183], [6.5, 4.325, 5.374], [5.556, 8.924, 9.706], [1.647, 3.86, 10.068], [5.953, 2.95, 5.976], [1.574, 7.832, 9.14], [7.16, 6.551, 9.815], [3.918, 0.04, 8.562], [10.187, 5.503, 10.233], [0.491, 3.779, 14.116], [4.181, 8.95, 8.913], [9.634, 3.344, 5.505], [9.035, 6.769, 6.177], [1.346, 0.962, 8.367], [2.269, 3.663, 11.576], [3.671, 4.491, 11.73], [6.416, 5.857, 5.796], [0.193, 8.025, 9.988], [2.049, 9.017, 6.216], [7.17, 1.553, 9.473], [10.226, 0.905, 8.398], [7.716, 4.188, 13.76], [4.352, 7.884, 7.668], [3.193, 3.701, 6.324], [1.788, 6.242, 8.911], [7.088, 6.559, 11.425], [0.735, 9.336, 5.359], [2.917, 8.436, 9.857], [6.289, 7.855, 11.954], [9.304, 1.963, 7.564], [8.169, 0.898, 10.562], [8.743, 6.346, 7.749], [9.842, 10.011, 7.671], [-0.159, 7.221, 17.738], [4.4, 3.028, 5.411], [0.579, 7.247, 12.381], [3.531, 5.275, 6.806], [5.353, 3.396, 10.101], [6.23, 5.248, 11.827], [7.236, 1.981, 5.66], [2.794, 10.474, 6.324], [9.833, 9.723, 6.071], [7.792, 6.409, 5.221], [5.181, 0.666, 16.076], [3.698, 1.297, 15.622], [3.943, 6.858, 6.432], [9.738, 0.804, 9.946], [7.516, 4.09, 8.844], [2.41, 2.086, 11.874], [2.828, 7.73, 5.618], [3.059, 2.506, 7.447], [2.815, 0.906, 7.676], [7.623, 9.911, 10.917], [9.208, 9.277, 16.203], [9.573, -0.292, 13.691], [4.905, 5.129, 18.885], [6.04, 4.593, 16.196], [0.029, 5.057, 23.174], [10.159, 5.104, 14.508], [7.772, 5.225, 15.329], [0.244, 1.041, 19.441], [1.78, 7.721, 22.07], [7.028, 5.058, 23.174], [7.347, 9.95, 18.571], [0.285, 2.312, 17.827], [7.03, 6.31, 21.591], [9.297, 4.752, 19.345], [8.778, 7.721, 22.072], [7.899, 7.039, 14.787], [7.027, 3.586, 21.787], [5.276, 2.47, 22.076], [0.028, 8.836, 21.787], [8.777, 3.91, 23.602], [7.03, -0.195, 23.18], [7.026, 1.059, 21.599], [5.957, 0.8, 14.675], [0.029, -0.196, 23.181], [5.283, 9.158, 23.602], [1.778, 3.908, 23.604], [9.699, 0.55, 15.49], [1.776, 5.456, 18.5], [7.031, 8.838, 21.783], [1.229, 7.564, 15.241], [8.769, 8.573, 18.068], [5.224, 2.408, 19.961], [5.273, 1.102, 23.553], [10.314, 2.296, 13.933], [1.777, 6.35, 23.542], [0.12, 6.261, 19.506], [5.278, 6.353, 23.544], [3.527, 5.057, 23.172], [2.058, 1.952, 16.684], [3.525, 3.584, 21.784], [8.776, 9.156, 23.605], [8.78, 1.1, 23.553], [3.542, 1.336, 19.488], [8.871, 7.464, 19.909], [5.306, 3.61, 17.692], [1.776, 1.098, 23.555], [5.463, 8.736, 18.293], [5.276, 3.912, 23.598], [8.986, 3.265, 17.897], [5.14, 10.209, 12.002], [9.129, 4.86, 16.785], [1.776, 2.467, 22.079], [0.028, 6.309, 21.589], [3.529, 6.31, 21.589], [1.781, 9.155, 23.6], [7.032, 7.436, 17.858], [8.781, 6.351, 23.546], [1.541, 3.561, 15.424], [1.74, 7.513, 20.029], [0.028, 1.057, 21.597], [8.539, 2.046, 16.174], [1.794, 2.192, 20.094], [8.776, 2.469, 22.078], [3.418, 6.468, 19.365], [3.525, 1.058, 21.597], [5.281, 7.721, 22.07], [7.093, 3.363, 18.576], [3.531, -0.195, 23.18], [3.533, 8.837, 21.786], [8.826, 1.813, 19.656], [6.778, 1.194, 19.325], [0.028, 3.584, 21.787], [0.816, 5.72, 16.372], [3.968, 1.006, 13.211], [8.668, 6.88, 11.816], [5.794, 1.546, 17.337], [7.105, 5.839, 19.422], [7.45, 2.161, 13.738], [-0.255, 9.816, 18.737], [2.188, 0.455, 18.283], [3.633, 7.813, 17.955], [5.023, 9.647, 16.557], [1.578, 8.951, 17.291], [5.454, 2.761, 12.66], [2.426, 8.043, 13.335], [9.67, 7.961, 14.176], [1.078, 0.405, 15.888], [5.253, 7.515, 19.976], [1.265, 4.205, 12.732], [0.465, 0.819, 12.3], [3.442, 2.763, 17.918]]}, "run_times": ["melt and quench of 2 cells with the learned potential PET-MAD, 64 runs (163 atoms): 2,271 to 5,568 s each on 4 vCPUs (AMD EPYC, Intel Xeon).", "r²SCAN relaxation in VASP, 127 runs (163 atoms): 936 to 10,244 s each on 16 vCPUs (AMD EPYC, Intel Xeon).", "HSE06 single point in VASP, 4 runs (163 atoms): 1,462 to 2,427 s each on 16 vCPUs (AMD EPYC, Intel Xeon)."]}